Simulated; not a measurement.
{"formula": "Mg2TeSe", "space_group": "I-42d", "property": "shifts of the vibrations at Γ with pressure", "method": {"name": "harmonic modes at Γ, from force constants by displacements in r²SCAN+rVV10, in cells with 2% less and more volume, with the shape and atoms relaxed", "program": "The DFT code, with our own scripts for the modes and their slopes", "known_error": "In our tests on 14 insulators without moments, half of 62 measured slopes, all under 10 cm⁻¹ per GPa, were met within 0.4, and nine in ten within 1.1."}, "notes": ["A Grüneisen parameter is −d ln ν/d ln V, and a slope is that times the frequency over the bulk modulus, both at zero pressure and 0 K.", "In our tests, two codes' Grüneisen parameters differed by up to 0.15 for lines above 170 cm⁻¹, and mostly by up to 0.4 for those from 90 to 150, and none under 90 was compared. For a line near 90 cm⁻¹ that pressure softens fast, they were −5.9 and −4.4.", "Polar modes are taken at their transverse frequencies.", "The values leave out spin–orbit coupling.", "The remaining notes are on the crystal's structure and ground state.", "The gap in r²SCAN+rVV10 is typically 20 to 30% too narrow, by our tests.", "With spin–orbit coupling a gap in r²SCAN+rVV10 is usually too narrow, so it needn't be nearer the real one than the gap without."], "values": {"highest_mode_slope_cm-1_per_GPa": 7.8, "highest_mode_gruneisen_parameter": 1.12, "least_gruneisen_parameter_of_modes_from_50_cm-1": -1.8, "modes": [{"frequency_cm-1": 65, "symmetry": "E", "allowed_in": "Raman and infrared", "gruneisen_parameter": -1.8, "slope_cm-1_per_GPa": -2.6, "kinetic_energy_and_motion": "Te 68%, Mg 19%"}, {"frequency_cm-1": 86, "symmetry": "B1", "allowed_in": "Raman", "gruneisen_parameter": -0.5, "slope_cm-1_per_GPa": -1.1, "kinetic_energy_and_motion": "Te 72%, Se 15%"}, {"frequency_cm-1": 89, "symmetry": "E", "allowed_in": "Raman and infrared", "gruneisen_parameter": -1.0, "slope_cm-1_per_GPa": -2.0, "kinetic_energy_and_motion": "Se 55%, Mg 24%, Te 21%"}, {"frequency_cm-1": 90, "symmetry": "B2", "allowed_in": "Raman and infrared", "gruneisen_parameter": -0.7, "slope_cm-1_per_GPa": -1.4, "kinetic_energy_and_motion": "Se 46%, Te 37%, Mg 17%"}, {"frequency_cm-1": 140, "symmetry": "E", "allowed_in": "Raman and infrared", "gruneisen_parameter": 1.1, "slope_cm-1_per_GPa": 3.6, "kinetic_energy_and_motion": "Se 62%, Te 36%"}, {"frequency_cm-1": 153, "symmetry": "B1", "allowed_in": "Raman", "gruneisen_parameter": 1.0, "slope_cm-1_per_GPa": 3.5, "kinetic_energy_and_motion": "Se 73%, Te 23%"}, {"frequency_cm-1": 235, "symmetry": "E", "allowed_in": "Raman and infrared", "gruneisen_parameter": 1.68, "slope_cm-1_per_GPa": 8.9, "kinetic_energy_and_motion": "Mg 81%, Te 19%"}, {"frequency_cm-1": 245, "symmetry": "B2", "allowed_in": "Raman and infrared", "gruneisen_parameter": 1.4, "slope_cm-1_per_GPa": 7.7, "kinetic_energy_and_motion": "Mg 87%"}, {"frequency_cm-1": 253, "symmetry": "E", "allowed_in": "Raman and infrared", "gruneisen_parameter": 1.75, "slope_cm-1_per_GPa": 10.0, "kinetic_energy_and_motion": "Mg 79%; stretches Mg–Se"}, {"frequency_cm-1": 258, "symmetry": "B1", "allowed_in": "Raman", "gruneisen_parameter": 1.81, "slope_cm-1_per_GPa": 10.5, "kinetic_energy_and_motion": "Mg 83%; stretches Mg–Se"}, {"frequency_cm-1": 269, "symmetry": "E", "allowed_in": "Raman and infrared", "gruneisen_parameter": 1.88, "slope_cm-1_per_GPa": 11.4, "kinetic_energy_and_motion": "Mg 76%, Se 24%; stretches Mg–Se"}, {"frequency_cm-1": 272, "symmetry": "A2", "allowed_in": "neither Raman nor infrared", "gruneisen_parameter": 1.02, "slope_cm-1_per_GPa": 6.3, "kinetic_energy_and_motion": "Mg 100%"}, {"frequency_cm-1": 272, "symmetry": "A1", "allowed_in": "Raman", "gruneisen_parameter": 1.13, "slope_cm-1_per_GPa": 6.9, "kinetic_energy_and_motion": "Mg 100%"}, {"frequency_cm-1": 273, "symmetry": "B2", "allowed_in": "Raman and infrared", "gruneisen_parameter": 1.9, "slope_cm-1_per_GPa": 11.7, "kinetic_energy_and_motion": "Mg 77%, Se 23%; stretches Mg–Se"}, {"frequency_cm-1": 308, "symmetry": "A2", "allowed_in": "neither Raman nor infrared", "gruneisen_parameter": 1.12, "slope_cm-1_per_GPa": 7.8, "kinetic_energy_and_motion": "Mg 100%; stretches Mg–Se"}], "bulk_modulus_GPa": 44, "percent_change_of_axes_for_1_percent_of_volume": {"a": 0.34, "c": 0.33}}, "structure": {"cell": {"a": 6.189, "c": 12.314}, "sites": [["Mg", "8d", 0.2773, 0.25, 0.125], ["Te", "4a", 0, 0, 0], ["Se", "4b", 0, 0, 0.5]], "relaxed_in": "r²SCAN+rVV10", "starting_structure": "a calculated one from the Alexandria database"}, "ground_state": {"method": "r²SCAN+rVV10", "program": "dft", "energy_above_hull_meV_per_atom": 22, "magnetic_order": "none"}, "notes_on_the_results": {"notes": ["A separate calculation of its harmonic spectrum, by frozen waves, found no imaginary mode at its own wavevectors.", "The remaining notes are on the crystal's structure and ground state.", "An estimate puts this formula's other structure higher. It rests on a stored DFT result in the DFT code's r²SCAN, shifted by a fit to the scale of the DFT code's r²SCAN+rVV10. Only the shift depends on a structure that a learned potential relaxed."]}, "run_times": {"this_property": ["r²SCAN+rVV10 relaxation in a fixed cell, 5 runs (8 atoms, 144 k-points): from 6 s to 9 s (both of those: 1 step) on 16 vCPUs (AMD EPYC), summing to 38 s.", "r²SCAN+rVV10 finite-difference Γ-point phonons with their ground state, 3 runs (8 atoms, 75 k-points): 29 to 46 s each on 16 vCPUs (AMD EPYC), summing to 1.8 min.", "Together these used 38 vCPU-minutes."]}}